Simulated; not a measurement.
{"formula": "CoCO3", "space_group": "Pnma", "property": "band gap", "method": {"name": "HSE06, without phonons or spin–orbit coupling", "program": "dft", "known_error": "In our tests on 44 magnetic insulators of 3d metals, HSE06 missed the measured gap, mostly an edge of absorption, by 0.7 eV on average, and was usually too wide."}, "notes": ["HSE06's band edges were sought on its k-mesh, at points where the ground state's bands lie at or near their edges, and where its own levels pointed to a narrower gap. So a place that symmetry doesn't fix is usually taken from those bands, and is only rough.", "Excitations within a partly filled d shell can absorb light far below this gap.", "Coordinates of k are in the reciprocal axes of the conventional cell.", "The remaining notes are on the crystal's structure and ground state.", "r²SCAN+U can choose the wrong magnetic order, or give one to a crystal that really has none."], "structure": {"cell": {"a": 5.885, "b": 7.594, "c": 4.33}, "sites": [["Co", "4a", 0, 0, 0], ["C", "4c", 0.1312, 0.25, 0.4991], ["O", "4c", 0.0426, 0.25, 0.2304], ["O", "8d", 0.1806, 0.1033, 0.6333]], "relaxed_in": "r²SCAN+U (U = 2.3 eV on Co)", "starting_structure": "a calculated one from the Open Quantum Materials Database"}, "values": {"band_gap_eV": 4.75, "gap_type": "indirect, but nearly direct", "valence_top_at": "Γ", "conduction_bottom_at": "near k = (0, 0.5, 0.23)", "least_direct_gap_eV": 4.78, "least_direct_gap_at": "Γ", "sizes_of_the_largest_moments_within_atomic_spheres_μB": {"Co": 2.64}}, "ground_state": {"method": "r²SCAN+U", "program": "dft", "energy_above_hull_meV_per_atom": 34, "band_gap_eV": 3.47, "magnetic_order": "antiferromagnetic"}, "notes_on_the_results": {"notes": ["The remaining notes are on the crystal's structure and ground state.", "The crystal lies 34 meV per atom above another structure of this formula, a measured one (COD 9007713) in space group R-3c."]}, "run_times": {"this_property": ["HSE06 single point with band energies (20 atoms, 32 k-points, bands at 2 k-points, spin-polarised): 49 s on 16 vCPUs (AMD EPYC)."]}}